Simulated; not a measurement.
{"formula": "LaBSe3", "space_group": "Pna2_1", "property": "Bader charges", "method": {"name": "r²SCAN, with Bader's analysis of the density", "program": "our DFT code", "known_error": "In our tests on over 100 crystals, our DFT code's and VASP's mean charges of an element differed by 0.01 e in the median, and by about 0.3 e at most, in perchlorates, where our DFT code's match a calculation with all the electrons."}, "notes": ["A Bader charge is not an oxidation state: in a salt it's usually smaller, and in an alloy it also counts how the atoms share the space.", "Our own script averages the atoms' charges, and gives any maximum of the density on a bond between two like atoms of a non-metal or metalloid to those atoms.", "The remaining notes are on the crystal's structure and ground state.", "The gap in r²SCAN is typically 20 to 30% too narrow, by our tests."], "values": {"mean_charges_e": {"La": 1.89, "B": 0.95, "Se": -0.95}, "mean_basin_volumes_Å3": {"La": 21.8, "B": 7.7, "Se": 30.7}}, "structure": {"cell": {"a": 8.108, "b": 6.341, "c": 9.466}, "sites": [["La", "4a", 0.1146, 0.0724, 0], ["B", "4a", 0.1463, 0.5983, 0.1705], ["Se", "4a", 0.0001, 0.5964, 0.0085], ["Se", "4a", 0.175, 0.8422, 0.2949], ["Se", "4a", 0.2013, 0.8634, 0.703]], "relaxed_in": "r²SCAN", "starting_structure": "a calculated one from the Open Quantum Materials Database"}, "ground_state": {"method": "r²SCAN", "program": "our DFT code", "energy_above_hull_meV_per_atom": 39, "magnetic_order": "none"}, "run_times": {"this_property": ["Our DFT code, r²SCAN single point with Bader charges (20 atoms, 72 k-points): 69 s on 4 vCPUs (AMD EPYC)."]}}